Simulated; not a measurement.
{"formula": "Fe(SO4)2", "space_group": "C2/m", "property": "relaxed structure and formation energy", "method": {"name": "r²SCAN+U+rVV10 (U = 2.5 eV on Fe)", "program": "dft", "known_error": "On oxides and halides with a U in our tests, it missed measured formation enthalpies by 0.03 eV per atom and volumes by 2% on average. Its competing phases and elements may have used any of our builds. Put on one zero, their energies agreed within 0.13 meV per atom in nine of ten, but about one magnetic run in fifty ended in another state."}, "notes": ["A learned potential took the relaxation's first steps, and DFT finished it. No distortion of lower symmetry was looked for, except any that an order of spins or orbitals brings, so the crystal may be unstable against one.", "The hull is built from a list of measured and predicted phases of these elements, in the same method. Most of those were relaxed by a learned potential and then loosely by DFT, which in a few left the potential's cell as it was.", "The energies of the metals with a U, and of O₂, F₂ and Cl₂, each have a shift that is fitted to measured formation enthalpies.", "A label such as O1 counts that element's sites, in the structure's order.", "The formation energy is relative to Fe's fitted energy, orthorhombic S₈ and O₂'s fitted energy.", "r²SCAN+U+rVV10 can choose the wrong magnetic order, or give one to a crystal that really has none."], "caution": "Some of these results are doubtful; see the notes after them.", "values": {"formation_energy_eV_per_atom": -1.354, "energy_above_hull_meV_per_atom": 86, "band_gap_eV": 0.0, "states_at_fermi_level_per_eV_per_atom": 0.15, "unenhanced_sommerfeld_coefficient_mJ_per_K2_per_mol_of_atoms": 0.35, "density_g_per_cm3": 3.13, "volume_Å3_per_atom": 11.97, "magnetic_order": "ferromagnetic", "kind_of_order_is_decided_in_this_method": false, "net_moment_μB_per_formula_unit": 6.0, "dimensions_of_bonding": 2, "is_polar": false, "nearest_neighbours_Å": {"S–O": 1.46, "Fe–O": 1.97}, "neighbours": {"Fe": "6 O (2 at 1.97 and 4 at 2.01 Å) [FeO₆ octahedron]", "S": "4 O (1 at 1.46 and 3 at 1.48 Å)", "O1": "1 S at 1.48 Å and 1 Fe at 1.97 Å (S–O–Fe 146°)", "O2": "1 S at 1.46 Å", "O3": "1 S at 1.48 Å and 1 Fe at 2.01 Å (S–O–Fe 137°)"}, "lowest_mixture_of_other_formulas": [{"formula": "Fe2(SO4)3", "space_group": "R-3", "share_of_atoms": 0.773, "formation_energy_eV_per_atom": -1.581, "structure_is_from": "the Materials Project"}, {"formula": "SO3", "space_group": "P2_1/c", "share_of_atoms": 0.182, "formation_energy_eV_per_atom": -1.204, "structure_is_from": "the Materials Project"}, {"formula": "O2", "share_of_atoms": 0.045}], "energy_above_that_mixture_meV_per_atom": 86}, "structure": {"cell": {"a": 8.175, "b": 5.27, "c": 6.115, "beta": 90.75}, "sites": [["Fe", "2a", 0, 0, 0], ["S", "4i", 0.3556, 0, 0.7508], ["O", "4i", 0.2343, 0, 0.9279], ["O", "4i", 0.2826, 0, 0.532], ["O", "8j", 0.0391, 0.2724, 0.2248]], "relaxed_in": "r²SCAN+U+rVV10 (U = 2.5 eV on Fe)", "before_relaxation": {"source": "a calculated one from the Alexandria database", "space_group": "P-3m1", "cell": {"a": 5.237, "c": 6.473}, "sites": [["Fe", "1a", 0, 0, 0], ["S", "2d", "1/3", "2/3", 0.2588], ["O", "2d", "1/3", "2/3", 0.4832], ["O", "6i", 0.1797, 0.8203, 0.1787]]}}, "notes_on_the_results": {"notes": ["The states at the Fermi level are averaged over about 0.1 eV. Its bands overlap so little that this average may be what gives it most of them, so they and the Sommerfeld coefficient are only rough.", "The crystal's relaxation moved far from the starting structure.", "The crystal's relaxation began in space group P-3m1 with 11 atoms in the primitive cell, and didn't keep that symmetry.", "Through its 6 O, Fe shares corners with 6 S. Through its 4 O, S shares corners with 3 Fe.", "The strongest bonds, judged by their lengths, form layers, and the shortest contact between those is O–O at 2.72 Å.", "No other structure of this formula was found to lie lower.", "The magnetic order is undecided, since the lowest states are too close to rank with confidence.", "The starting structure's symmetry leaves electrons in a partly filled degenerate level, so strains that split it were tried too, and led to this state.", "Occupations of the d shells' natural orbitals, out of 1 for each spin, with U = 2.5 eV on Fe: Fe, majority 1.00 × 2, 0.99 × 3 and minority 0.22, 0.21, 0.11, 0.10, 0.07.", "The electrons with a U may settle in several states, and this is the lowest that a search found in this cell.", "It has no gap, as the valence and conduction bands overlap, by at least 0.11 eV.", "The crystal comes out as a metal with its U, which suits insulators: a U favours moments, and an order of charges or orbitals that would open a gap can be missed."]}, "run_times": {"relaxation_and_ground_state": ["The learned potential PET-OMat, first guess at the structure, which DFT may not use (11 atoms): 10 s on 4 vCPUs (AMD EPYC).", "r²SCAN+U+rVV10 single point, 12 runs (11 atoms): from 7 s (48 k-points, spin-polarised, light settings) to 12 s (288 k-points, spin-polarised, light settings) on 4 vCPUs (AMD EPYC), summing to 1.9 min.", "r²SCAN+U+rVV10 single point, 22 runs (spin-polarised): from 6 s (11 atoms, 144 k-points, light settings) to 25 s (44 atoms, 72 k-points, light settings) on 16 vCPUs (AMD EPYC), summing to 4.2 min.", "r²SCAN+U+rVV10 search for the lowest filling of the orbitals, 3 runs (11 atoms, 18 k-points, spin-polarised, light settings): 7 to 10 s each on 4 vCPUs (AMD EPYC), summing to 27 s.", "r²SCAN+U+rVV10 relaxation, 21 runs (spin-polarised): from 10 s (11 atoms, 900 k-points, 2 steps) to 3.1 min (44 atoms, 72 k-points, 21 steps) on 16 vCPUs (AMD EPYC), summing to 15 min.", "r²SCAN+U+rVV10 single point with band energies, 4 runs (11 atoms, 672 k-points, spin-polarised): from 17 s (bands at 30 k-points) to 34 s (bands at 418 k-points) on 16 vCPUs (AMD EPYC), summing to 92 s.", "Together these used 5.6 vCPU-hours."]}}